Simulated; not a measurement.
{"material": "amorphous Ta₀.₇Hf₀.₃O₂.₃₅ on GaN", "family": "amorphous insulators on GaN and silicon carbide", "design": {"channel": "GaN", "host": "Ta", "guest": "Hf", "share": 0.3, "nitrogen": 0}, "what": "one periodic stack of amorphous Ta₀.₇Hf₀.₃O₂.₃₅ and GaN(0001), with two interfaces", "formula": "Ga120Hf9Ta22H18N120O82", "method": "Quenched from the melt with the learned potential PET-MAD, and partly relaxed in r²SCAN with the channel's inner planes held. The barriers use this stack's line-up, HSE06 edges for the channel, and dielectric-dependent PBE0 edges for the vibrating glass. The channel is two mirrored halves, whose backs are capped with hydrogen and face each other across a gap.", "check_against_measurements": {"summary": "Barriers for holes were compared with 18 photoemission values from three groups, mostly of simple oxides on GaN. A change of insulator within one group's values was 0.63 eV off, against 1.03 eV for predicting no change, but among the metal oxides alone it was hardly better than predicting no change. Barriers for electrons failed the same check (1.6 eV off, no better than no change), and oxynitrides, the interface's own dipole and the other properties are unchecked.", "properties": {"barrier for holes": {"bar": "missed, with an error in a change of 0.63 eV, where 0.5 was allowed and predicting no change gives 1.03", "least_change_taken_as_resolved": "0.65 eV"}}, "failed": {"barrier for electrons": "an error in a change of 1.63 eV, against a bar of 0.50 and 1.60 for predicting no change"}}, "known_limit": "Against 12 measured cases on GaN and SiC, ten of this method's conduction edges were within about 0.8 eV, as often high as low. MgO's was about 3 eV too low, and that of an oxide of Al and Ti 1.5 eV too high. So a change in the barrier for electrons between insulators was no better than predicting none.", "caveats": ["By our own rule, a cell is partly crystallised if its cations' strongest Bragg peak is over half a perfect crystal's. Glassy ones have 0.15 to 0.4 of it, and some lie between.", "The hybrid's gaps of these glasses can miss those of real films by about 2 eV either way. Silica's is 9.9 eV against a measured 8.9 (Afanas'ev and Stesmans, 2000), and MgO's barriers on GaN are 2.3 eV for holes and 0.1 for electrons, against a measured 1.2 and 2.8 (Supardan and colleagues, 2019)."], "against_photoemission": "This very pair wasn't compared. In the check's Ta₂O₅ on GaN, the insulator's conduction edge over the channel's valence edge is 0.78 eV above one group's measured value, and the barrier for holes is 0.44 eV above one group's measured value. This design may miss by another amount.", "quench_ps": 13.8, "partly_crystallised": false, "strongest_bragg_peak_of_the_cations": 0.316, "barriers_ev": {"electrons": 1.469, "holes": 1.122}, "r2scan_gap_at_one_k_point_ev": 2.286, "largest_force_left_ev_angstrom": 0.11, "structure_from_learned_potential": {"lattice_angstrom": [[9.567, 5.524, 0.0], [-9.567, 5.524, 0.0], [0.0, 0.0, 46.889]], "sites_fractional": [["Ga", 0.0035, 0.4984, 0.5982], ["Ga", 0.1697, 0.8401, 0.6003], ["Ga", 0.9969, 0.9951, 0.5987], ["Ga", 0.165, 0.3293, 0.5965], ["Ga", 0.33, 0.6695, 0.5974], ["Ga", 0.3347, 0.1688, 0.5981], ["Ga", 0.4952, 0.4969, 0.5977], ["Ga", 0.6643, 0.8348, 0.599], ["Ga", 0.5036, 0.0078, 0.5971], ["Ga", 0.6704, 0.3341, 0.5954], ["Ga", 0.829, 0.6612, 0.599], ["Ga", 0.8332, 0.1655, 0.5982], ["N", 0.1641, 0.6713, 0.585], ["N", 0.3344, 0.0014, 0.5846], ["N", 0.1638, 0.1599, 0.5842], ["N", 0.3314, 0.5016, 0.5846], ["N", 0.5003, 0.8371, 0.5844], ["N", 0.5022, 0.335, 0.5838], ["N", 0.6638, 0.6664, 0.5859], ["N", 0.8323, 0.9985, 0.5848], ["N", 0.6701, 0.1683, 0.5833], ["N", 0.8381, 0.5017, 0.5842], ["N", 0.9974, 0.8285, 0.5856], ["N", 0.999, 0.3295, 0.5841], ["Ga", 0.1661, 0.6679, 0.5433], ["Ga", 0.333, 0.9996, 0.5431], ["Ga", 0.166, 0.1649, 0.5429], ["Ga", 0.3333, 0.5006, 0.5429], ["Ga", 0.5004, 0.834, 0.543], ["Ga", 0.4999, 0.3333, 0.5425], ["Ga", 0.6667, 0.6671, 0.5435], ["Ga", 0.8334, 0.9999, 0.5432], ["Ga", 0.6672, 0.1664, 0.5423], ["Ga", 0.8348, 0.501, 0.5428], ["Ga", 0.0001, 0.8326, 0.5437], ["Ga", 0.9995, 0.3326, 0.5427], ["N", 0.0, 0.5, 0.5293], ["N", 0.1667, 0.8333, 0.5293], ["N", 0.0, 0.0, 0.5293], ["N", 0.1667, 0.3333, 0.5293], ["N", 0.3333, 0.6667, 0.5293], ["N", 0.3333, 0.1667, 0.5293], ["N", 0.5, 0.5, 0.5293], ["N", 0.6667, 0.8333, 0.5293], ["N", 0.5, 0.0, 0.5293], ["N", 0.6667, 0.3333, 0.5293], ["N", 0.8333, 0.6667, 0.5293], ["N", 0.8333, 0.1667, 0.5293], ["Ga", 0.0, 0.5, 0.4876], ["Ga", 0.1667, 0.8333, 0.4876], ["Ga", 0.0, 0.0, 0.4876], ["Ga", 0.1667, 0.3333, 0.4876], ["Ga", 0.3333, 0.6667, 0.4876], ["Ga", 0.3333, 0.1667, 0.4876], ["Ga", 0.5, 0.5, 0.4876], ["Ga", 0.6667, 0.8333, 0.4876], ["Ga", 0.5, 0.0, 0.4876], ["Ga", 0.6667, 0.3333, 0.4876], ["Ga", 0.8333, 0.6667, 0.4876], ["Ga", 0.8333, 0.1667, 0.4876], ["N", 0.1667, 0.6667, 0.474], ["N", 0.3333, 1.0, 0.474], ["N", 0.1667, 0.1667, 0.474], ["N", 0.3333, 0.5, 0.474], ["N", 0.5, 0.8333, 0.474], ["N", 0.5, 0.3333, 0.474], ["N", 0.6667, 0.6667, 0.474], ["N", 0.8333, 1.0, 0.474], ["N", 0.6667, 0.1667, 0.474], ["N", 0.8333, 0.5, 0.474], ["N", 0.0, 0.8333, 0.474], ["N", 1.0, 0.3333, 0.474], ["Ga", 0.1667, 0.6667, 0.4322], ["Ga", 0.3333, 1.0, 0.4322], ["Ga", 0.1667, 0.1667, 0.4322], ["Ga", 0.3333, 0.5, 0.4322], ["Ga", 0.5, 0.8333, 0.4322], ["Ga", 0.5, 0.3333, 0.4322], ["Ga", 0.6667, 0.6667, 0.4322], ["Ga", 0.8333, 1.0, 0.4322], ["Ga", 0.6667, 0.1667, 0.4322], ["Ga", 0.8333, 0.5, 0.4322], ["Ga", 0.0, 0.8333, 0.4322], ["Ga", 1.0, 0.3333, 0.4322], ["N", 0.0, 0.5, 0.4186], ["N", 0.1667, 0.8333, 0.4186], ["N", 0.0, 0.0, 0.4186], ["N", 0.1667, 0.3333, 0.4186], ["N", 0.3333, 0.6667, 0.4186], ["N", 0.3333, 0.1667, 0.4186], ["N", 0.5, 0.5, 0.4186], ["N", 0.6667, 0.8333, 0.4186], ["N", 0.5, 0.0, 0.4186], ["N", 0.6667, 0.3333, 0.4186], ["N", 0.8333, 0.6667, 0.4186], ["N", 0.8333, 0.1667, 0.4186], ["Ga", 0.0, 0.5, 0.3768], ["Ga", 0.1667, 0.8333, 0.3768], ["Ga", 0.0, 0.0, 0.3768], ["Ga", 0.1667, 0.3333, 0.3768], ["Ga", 0.3333, 0.6667, 0.3768], ["Ga", 0.3333, 0.1667, 0.3768], ["Ga", 0.5, 0.5, 0.3768], ["Ga", 0.6667, 0.8333, 0.3768], ["Ga", 0.5, 0.0, 0.3768], ["Ga", 0.6667, 0.3333, 0.3768], ["Ga", 0.8333, 0.6667, 0.3768], ["Ga", 0.8333, 0.1667, 0.3768], ["N", 0.1667, 0.6667, 0.3632], ["N", 0.3333, 1.0, 0.3632], ["N", 0.1667, 0.1667, 0.3632], ["N", 0.3333, 0.5, 0.3632], ["N", 0.5, 0.8333, 0.3632], ["N", 0.5, 0.3333, 0.3632], ["N", 0.6667, 0.6667, 0.3632], ["N", 0.8333, 1.0, 0.3632], ["N", 0.6667, 0.1667, 0.3632], ["N", 0.8333, 0.5, 0.3632], ["N", 0.0, 0.8333, 0.3632], ["N", 1.0, 0.3333, 0.3632], ["H", 0.3333, 1.0, 0.3414], ["H", 0.1667, 0.1667, 0.3414], ["H", 0.3333, 0.5, 0.3414], ["H", 0.5, 0.8333, 0.3414], ["H", 0.6667, 0.6667, 0.3414], ["H", 0.6667, 0.1667, 0.3414], ["H", 0.8333, 0.5, 0.3414], ["H", 0.0, 0.8333, 0.3414], ["H", 1.0, 0.3333, 0.3414], ["Ga", 0.9965, 0.5018, 0.0015], ["Ga", 0.1729, 0.8384, 0.9984], ["Ga", 0.9991, 0.999, 0.9987], ["Ga", 0.1656, 0.3369, 0.9994], ["Ga", 0.3308, 0.6689, 0.9975], ["Ga", 0.3326, 0.1706, 0.9997], ["Ga", 0.4988, 0.502, 0.9994], ["Ga", 0.6688, 0.8359, 0.0004], ["Ga", 0.5057, 0.0028, 0.0008], ["Ga", 0.6654, 0.3327, 0.9995], ["Ga", 0.8351, 0.6687, 0.0012], ["Ga", 0.8382, 0.1663, 0.0047], ["N", 0.1657, 0.6675, 0.0129], ["N", 0.3391, 0.0067, 0.0133], ["N", 0.1641, 0.169, 0.0124], ["N", 0.332, 0.503, 0.0128], ["N", 0.4982, 0.8312, 0.0132], ["N", 0.5004, 0.3372, 0.0134], ["N", 0.665, 0.6671, 0.0134], ["N", 0.8353, 0.9977, 0.0154], ["N", 0.6705, 0.1697, 0.0145], ["N", 0.8294, 0.4993, 0.0139], ["N", 0.0058, 0.8356, 0.0134], ["N", 0.0029, 0.3382, 0.0149], ["Ga", 0.1674, 0.6674, 0.0548], ["Ga", 0.3339, 0.0009, 0.055], ["Ga", 0.1659, 0.1668, 0.0547], ["Ga", 0.3332, 0.5009, 0.0547], ["Ga", 0.4995, 0.8324, 0.055], ["Ga", 0.5002, 0.3341, 0.055], ["Ga", 0.666, 0.6665, 0.0551], ["Ga", 0.8339, 0.9986, 0.0562], ["Ga", 0.6665, 0.1672, 0.0558], ["Ga", 0.8324, 0.4996, 0.0555], ["Ga", 0.0016, 0.8341, 0.0549], ["Ga", 0.0015, 0.3347, 0.0561], ["N", 0.0, 0.5, 0.069], ["N", 0.1667, 0.8333, 0.069], ["N", 0.0, 0.0, 0.069], ["N", 0.1667, 0.3333, 0.069], ["N", 0.3333, 0.6667, 0.069], ["N", 0.3333, 0.1667, 0.069], ["N", 0.5, 0.5, 0.069], ["N", 0.6667, 0.8333, 0.069], ["N", 0.5, 0.0, 0.069], ["N", 0.6667, 0.3333, 0.069], ["N", 0.8333, 0.6667, 0.069], ["N", 0.8333, 0.1667, 0.069], ["Ga", 0.0, 0.5, 0.1108], ["Ga", 0.1667, 0.8333, 0.1108], ["Ga", 0.0, 0.0, 0.1108], ["Ga", 0.1667, 0.3333, 0.1108], ["Ga", 0.3333, 0.6667, 0.1108], ["Ga", 0.3333, 0.1667, 0.1108], ["Ga", 0.5, 0.5, 0.1108], ["Ga", 0.6667, 0.8333, 0.1108], ["Ga", 0.5, 0.0, 0.1108], ["Ga", 0.6667, 0.3333, 0.1108], ["Ga", 0.8333, 0.6667, 0.1108], ["Ga", 0.8333, 0.1667, 0.1108], ["N", 0.1667, 0.6667, 0.1244], ["N", 0.3333, 1.0, 0.1244], ["N", 0.1667, 0.1667, 0.1244], ["N", 0.3333, 0.5, 0.1244], ["N", 0.5, 0.8333, 0.1244], ["N", 0.5, 0.3333, 0.1244], ["N", 0.6667, 0.6667, 0.1244], ["N", 0.8333, 1.0, 0.1244], ["N", 0.6667, 0.1667, 0.1244], ["N", 0.8333, 0.5, 0.1244], ["N", 0.0, 0.8333, 0.1244], ["N", 1.0, 0.3333, 0.1244], ["Ga", 0.1667, 0.6667, 0.1662], ["Ga", 0.3333, 1.0, 0.1662], ["Ga", 0.1667, 0.1667, 0.1662], ["Ga", 0.3333, 0.5, 0.1662], ["Ga", 0.5, 0.8333, 0.1662], ["Ga", 0.5, 0.3333, 0.1662], ["Ga", 0.6667, 0.6667, 0.1662], ["Ga", 0.8333, 1.0, 0.1662], ["Ga", 0.6667, 0.1667, 0.1662], ["Ga", 0.8333, 0.5, 0.1662], ["Ga", 0.0, 0.8333, 0.1662], ["Ga", 1.0, 0.3333, 0.1662], ["N", 0.0, 0.5, 0.1798], ["N", 0.1667, 0.8333, 0.1798], ["N", 0.0, 0.0, 0.1798], ["N", 0.1667, 0.3333, 0.1798], ["N", 0.3333, 0.6667, 0.1798], ["N", 0.3333, 0.1667, 0.1798], ["N", 0.5, 0.5, 0.1798], ["N", 0.6667, 0.8333, 0.1798], ["N", 0.5, 0.0, 0.1798], ["N", 0.6667, 0.3333, 0.1798], ["N", 0.8333, 0.6667, 0.1798], ["N", 0.8333, 0.1667, 0.1798], ["Ga", 0.0, 0.5, 0.2216], ["Ga", 0.1667, 0.8333, 0.2216], ["Ga", 0.0, 0.0, 0.2216], ["Ga", 0.1667, 0.3333, 0.2216], ["Ga", 0.3333, 0.6667, 0.2216], ["Ga", 0.3333, 0.1667, 0.2216], ["Ga", 0.5, 0.5, 0.2216], ["Ga", 0.6667, 0.8333, 0.2216], ["Ga", 0.5, 0.0, 0.2216], ["Ga", 0.6667, 0.3333, 0.2216], ["Ga", 0.8333, 0.6667, 0.2216], ["Ga", 0.8333, 0.1667, 0.2216], ["N", 0.1667, 0.6667, 0.2352], ["N", 0.3333, 1.0, 0.2352], ["N", 0.1667, 0.1667, 0.2352], ["N", 0.3333, 0.5, 0.2352], ["N", 0.5, 0.8333, 0.2352], ["N", 0.5, 0.3333, 0.2352], ["N", 0.6667, 0.6667, 0.2352], ["N", 0.8333, 1.0, 0.2352], ["N", 0.6667, 0.1667, 0.2352], ["N", 0.8333, 0.5, 0.2352], ["N", 0.0, 0.8333, 0.2352], ["N", 1.0, 0.3333, 0.2352], ["H", 0.3333, 1.0, 0.257], ["H", 0.1667, 0.1667, 0.257], ["H", 0.3333, 0.5, 0.257], ["H", 0.5, 0.8333, 0.257], ["H", 0.6667, 0.6667, 0.257], ["H", 0.6667, 0.1667, 0.257], ["H", 0.8333, 0.5, 0.257], ["H", 0.0, 0.8333, 0.257], ["H", 1.0, 0.3333, 0.257], ["O", 0.4663, 0.4984, 0.9597], ["O", 0.5412, 0.3419, 0.8458], ["Ta", 0.6228, 0.7906, 0.8951], ["Hf", 0.6412, 0.4582, 0.6611], ["O", 0.7557, 0.4057, 0.7466], ["O", 0.1233, 0.953, 0.6908], ["Ta", 0.3127, 0.3716, 0.6647], ["O", 0.1827, 0.9998, 0.7473], ["Ta", 0.7072, 0.026, 0.9395], ["Hf", 0.4776, 0.8495, 0.6572], ["Hf", 0.397, 0.3513, 0.8723], ["O", 0.1615, 0.4917, 0.7768], ["Ta", 0.1301, 0.4098, 0.7422], ["O", 0.2156, 0.4575, 0.6781], ["O", 0.8003, 0.2119, 0.9209], ["O", 0.5015, 0.5026, 0.6891], ["O", 0.9575, 0.4674, 0.9622], ["O", 0.1541, 0.37, 0.9587], ["O", 0.9855, 0.971, 0.9601], ["O", 0.2986, 0.3752, 0.9073], ["O", 0.0935, 0.5186, 0.7168], ["Ta", 0.9772, 0.4066, 0.8711], ["O", 0.9109, 0.0041, 0.8316], ["O", 0.778, 0.0786, 0.7866], ["Hf", 0.9775, 0.7955, 0.6637], ["Hf", 0.7738, 0.2537, 0.7711], ["Ta", 0.0487, 0.1943, 0.8411], ["O", 0.3294, 0.6683, 0.957], ["O", 0.9738, 0.8074, 0.9097], ["O", 0.131, 0.7469, 0.7887], ["O", 0.8973, 0.8489, 0.7922], ["O", 0.9495, 0.2141, 0.8716], ["O", 0.5082, 0.3315, 0.9041], ["Ta", 0.4771, 0.6873, 0.8329], ["Ta", 0.0325, 0.7144, 0.884], ["Ta", 0.5157, 0.6387, 0.7192], ["O", 0.3219, 0.6727, 0.815], ["O", 0.1726, 0.8901, 0.6394], ["O", 0.8958, 0.4234, 0.799], ["Ta", 0.0958, 0.0884, 0.7183], ["O", 0.182, 0.2682, 0.7333], ["Hf", 0.3115, 0.051, 0.6679], ["O", 0.8725, 0.1627, 0.9658], ["O", 0.3354, 0.1961, 0.9607], ["O", 0.4281, 0.5207, 0.8518], ["O", 0.2253, 0.8514, 0.9614], ["O", 0.8135, 0.1499, 0.6379], ["O", 0.9861, 0.1112, 0.6907], ["O", 0.6351, 0.299, 0.9608], ["O", 0.7958, 0.9506, 0.9125], ["O", 0.3326, 0.7045, 0.6353], ["O", 0.6364, 0.7387, 0.811], ["Ta", 0.8223, 0.7701, 0.8297], ["O", 0.0723, 0.1959, 0.7983], ["O", 0.5664, 0.2503, 0.6786], ["O", 0.3527, 0.5389, 0.7364], ["O", 0.3597, 0.1834, 0.6364], ["O", 0.7006, 0.3422, 0.6346], ["O", 0.9808, 0.7849, 0.8509], ["O", 0.7061, 0.8697, 0.9615], ["Ta", 0.9156, 0.0305, 0.7858], ["O", 0.7758, 0.5438, 0.6934], ["O", 0.1947, 0.3077, 0.6339], ["O", 0.4036, 0.947, 0.6874], ["O", 0.66, 0.6177, 0.7398], ["O", 0.7981, 0.3346, 0.8542], ["Ta", 0.1648, 0.8276, 0.7532], ["O", 0.9172, 0.5294, 0.8939], ["O", 0.5227, 0.0385, 0.6373], ["O", 0.4351, 0.6504, 0.9086], ["Ta", 0.971, 0.3365, 0.9414], ["O", 0.7675, 0.5793, 0.8204], ["O", 0.3356, 0.8477, 0.7405], ["O", 0.8301, 0.6776, 0.9625], ["O", 0.0389, 0.476, 0.6353], ["O", 0.9896, 0.7098, 0.7356], ["Ta", 0.5194, 0.9378, 0.7222], ["O", 0.0738, 0.4264, 0.9079], ["O", 0.8304, 0.8217, 0.684], ["O", 0.0719, 0.5951, 0.8523], ["O", 0.0437, 0.6574, 0.6747], ["O", 0.7242, 0.7644, 0.8636], ["O", 0.9546, 0.9511, 0.6373], ["O", 0.5881, 0.8273, 0.7379], ["O", 0.8631, 0.3399, 0.6805], ["Ta", 0.3389, 0.5063, 0.9359], ["O", 0.4164, 0.0519, 0.9208], ["O", 0.4855, 0.4691, 0.6376], ["O", 0.6686, 0.0286, 0.685], ["O", 0.4754, 0.7466, 0.6919], ["O", 0.6814, 0.6866, 0.9169], ["Hf", 0.1057, 0.5661, 0.8098], ["O", 0.5486, 0.9988, 0.9624], ["Ta", 0.6954, 0.198, 0.6631], ["Ta", 0.8544, 0.8177, 0.9379], ["Hf", 0.347, 0.8497, 0.9323], ["O", 0.9513, 0.0176, 0.746], ["O", 0.9416, 0.2826, 0.7479], ["Ta", 0.7043, 0.3847, 0.8267], ["O", 0.6269, 0.2536, 0.7981], ["O", 0.2109, 0.2083, 0.8552], ["O", 0.5559, 0.9149, 0.9135], ["O", 0.5228, 0.817, 0.8612], ["O", 0.6159, 0.1011, 0.7411], ["O", 0.2761, 0.2112, 0.6865], ["O", 0.2108, 0.7755, 0.8994], ["Hf", 0.8287, 0.9795, 0.6652], ["Ta", 0.0504, 0.4938, 0.675], ["O", 0.0836, 0.3912, 0.8363], ["Ta", 0.7978, 0.5722, 0.7319], ["Ta", 0.4799, 0.2253, 0.9365], ["O", 0.6491, 0.8537, 0.6386], ["O", 0.8084, 0.6323, 0.6389]]}, "structure_after_r2scan": {"lattice_angstrom": [[9.567, 5.524, 0.0], [-9.567, 5.524, 0.0], [0.0, 0.0, 46.889]], "sites_fractional": [["Ga", 0.0041, 0.4978, 0.5982], ["Ga", 0.1687, 0.8391, 0.6003], ["Ga", 0.9974, 0.9947, 0.5993], ["Ga", 0.1653, 0.329, 0.5971], ["Ga", 0.3301, 0.669, 0.5978], ["Ga", 0.335, 0.1689, 0.599], ["Ga", 0.4959, 0.4964, 0.598], ["Ga", 0.6647, 0.8346, 0.599], ["Ga", 0.5043, 0.0079, 0.5975], ["Ga", 0.6714, 0.3338, 0.5956], ["Ga", 0.83, 0.6613, 0.5984], ["Ga", 0.8342, 0.1654, 0.5984], ["N", 0.1648, 0.671, 0.585], ["N", 0.3345, 0.0016, 0.5852], ["N", 0.1645, 0.1597, 0.5846], ["N", 0.332, 0.5013, 0.585], ["N", 0.5005, 0.837, 0.5847], ["N", 0.5023, 0.3339, 0.5842], ["N", 0.664, 0.6661, 0.5859], ["N", 0.8331, 0.9981, 0.5851], ["N", 0.6708, 0.1679, 0.5835], ["N", 0.8387, 0.5012, 0.5841], ["N", 0.9979, 0.829, 0.5855], ["N", 0.9999, 0.3294, 0.5841], ["Ga", 0.1662, 0.6679, 0.5434], ["Ga", 0.3331, 0.9999, 0.5434], ["Ga", 0.1661, 0.1649, 0.5432], ["Ga", 0.3332, 0.5005, 0.5431], ["Ga", 0.5004, 0.8341, 0.5432], ["Ga", 0.4998, 0.3331, 0.5428], ["Ga", 0.6664, 0.667, 0.5435], ["Ga", 0.8336, 0.9999, 0.5434], ["Ga", 0.6674, 0.1664, 0.5424], ["Ga", 0.8349, 0.5008, 0.5428], ["Ga", 0.0002, 0.8329, 0.5436], ["Ga", 0.9997, 0.3325, 0.5428], ["N", 0.0, 0.5, 0.5293], ["N", 0.1667, 0.8333, 0.5293], ["N", 0.0, 0.0, 0.5293], ["N", 0.1667, 0.3333, 0.5293], ["N", 0.3333, 0.6667, 0.5293], ["N", 0.3333, 0.1667, 0.5293], ["N", 0.5, 0.5, 0.5293], ["N", 0.6667, 0.8333, 0.5293], ["N", 0.5, 0.0, 0.5293], ["N", 0.6667, 0.3333, 0.5293], ["N", 0.8333, 0.6667, 0.5293], ["N", 0.8333, 0.1667, 0.5293], ["Ga", 0.0, 0.5, 0.4876], ["Ga", 0.1667, 0.8333, 0.4876], ["Ga", 0.0, 0.0, 0.4876], ["Ga", 0.1667, 0.3333, 0.4876], ["Ga", 0.3333, 0.6667, 0.4876], ["Ga", 0.3333, 0.1667, 0.4876], ["Ga", 0.5, 0.5, 0.4876], ["Ga", 0.6667, 0.8333, 0.4876], ["Ga", 0.5, 0.0, 0.4876], ["Ga", 0.6667, 0.3333, 0.4876], ["Ga", 0.8333, 0.6667, 0.4876], ["Ga", 0.8333, 0.1667, 0.4876], ["N", 0.1667, 0.6667, 0.474], ["N", 0.3333, 1.0, 0.474], ["N", 0.1667, 0.1667, 0.474], ["N", 0.3333, 0.5, 0.474], ["N", 0.5, 0.8333, 0.474], ["N", 0.5, 0.3333, 0.474], ["N", 0.6667, 0.6667, 0.474], ["N", 0.8333, 1.0, 0.474], ["N", 0.6667, 0.1667, 0.474], ["N", 0.8333, 0.5, 0.474], ["N", 0.0, 0.8333, 0.474], ["N", 1.0, 0.3333, 0.474], ["Ga", 0.1667, 0.6667, 0.4322], ["Ga", 0.3333, 1.0, 0.4322], ["Ga", 0.1667, 0.1667, 0.4322], ["Ga", 0.3333, 0.5, 0.4322], ["Ga", 0.5, 0.8333, 0.4322], ["Ga", 0.5, 0.3333, 0.4322], ["Ga", 0.6667, 0.6667, 0.4322], ["Ga", 0.8333, 1.0, 0.4322], ["Ga", 0.6667, 0.1667, 0.4322], ["Ga", 0.8333, 0.5, 0.4322], ["Ga", 0.0, 0.8333, 0.4322], ["Ga", 1.0, 0.3333, 0.4322], ["N", 0.0, 0.5, 0.4186], ["N", 0.1667, 0.8333, 0.4186], ["N", 0.0, 0.0, 0.4186], ["N", 0.1667, 0.3333, 0.4186], ["N", 0.3333, 0.6667, 0.4186], ["N", 0.3333, 0.1667, 0.4186], ["N", 0.5, 0.5, 0.4186], ["N", 0.6667, 0.8333, 0.4186], ["N", 0.5, 0.0, 0.4186], ["N", 0.6667, 0.3333, 0.4186], ["N", 0.8333, 0.6667, 0.4186], ["N", 0.8333, 0.1667, 0.4186], ["Ga", 0.0, 0.5, 0.3768], ["Ga", 0.1667, 0.8333, 0.3768], ["Ga", 0.0, 0.0, 0.3768], ["Ga", 0.1667, 0.3333, 0.3768], ["Ga", 0.3333, 0.6667, 0.3768], ["Ga", 0.3333, 0.1667, 0.3768], ["Ga", 0.5, 0.5, 0.3768], ["Ga", 0.6667, 0.8333, 0.3768], ["Ga", 0.5, 0.0, 0.3768], ["Ga", 0.6667, 0.3333, 0.3768], ["Ga", 0.8333, 0.6667, 0.3768], ["Ga", 0.8333, 0.1667, 0.3768], ["N", 0.1667, 0.6667, 0.3632], ["N", 0.3333, 1.0, 0.3632], ["N", 0.1667, 0.1667, 0.3632], ["N", 0.3333, 0.5, 0.3632], ["N", 0.5, 0.8333, 0.3632], ["N", 0.5, 0.3333, 0.3632], ["N", 0.6667, 0.6667, 0.3632], ["N", 0.8333, 1.0, 0.3632], ["N", 0.6667, 0.1667, 0.3632], ["N", 0.8333, 0.5, 0.3632], ["N", 0.0, 0.8333, 0.3632], ["N", 1.0, 0.3333, 0.3632], ["H", 0.3333, 1.0, 0.3414], ["H", 0.1667, 0.1667, 0.3414], ["H", 0.3333, 0.5, 0.3414], ["H", 0.5, 0.8333, 0.3414], ["H", 0.6667, 0.6667, 0.3414], ["H", 0.6667, 0.1667, 0.3414], ["H", 0.8333, 0.5, 0.3414], ["H", 0.0, 0.8333, 0.3414], ["H", 1.0, 0.3333, 0.3414], ["Ga", 0.9958, 0.5007, 0.0014], ["Ga", 0.1728, 0.8367, 0.9981], ["Ga", 0.9973, 0.9964, 0.9982], ["Ga", 0.1649, 0.3362, 0.9994], ["Ga", 0.3301, 0.6675, 0.9982], ["Ga", 0.3324, 0.1698, 0.9996], ["Ga", 0.498, 0.5013, 0.9994], ["Ga", 0.6676, 0.8352, 0.0007], ["Ga", 0.5055, 0.0022, 0.0009], ["Ga", 0.6643, 0.3315, 0.9994], ["Ga", 0.8333, 0.6672, 0.0013], ["Ga", 0.8377, 0.1654, 0.0043], ["N", 0.1647, 0.6662, 0.0131], ["N", 0.3385, 0.0055, 0.0131], ["N", 0.163, 0.1674, 0.012], ["N", 0.3312, 0.5014, 0.0131], ["N", 0.4976, 0.8307, 0.0135], ["N", 0.4997, 0.3363, 0.0134], ["N", 0.664, 0.6665, 0.0136], ["N", 0.8352, 0.9972, 0.0153], ["N", 0.6708, 0.1695, 0.0145], ["N", 0.8286, 0.4982, 0.0138], ["N", 0.0051, 0.834, 0.0131], ["N", 0.0024, 0.3372, 0.0147], ["Ga", 0.167, 0.6672, 0.0548], ["Ga", 0.3338, 0.0007, 0.0549], ["Ga", 0.1656, 0.1665, 0.0545], ["Ga", 0.333, 0.5005, 0.0548], ["Ga", 0.4994, 0.8324, 0.0551], ["Ga", 0.5, 0.334, 0.0549], ["Ga", 0.6658, 0.6664, 0.0552], ["Ga", 0.834, 0.9987, 0.0561], ["Ga", 0.6666, 0.1673, 0.0558], ["Ga", 0.8322, 0.4994, 0.0554], ["Ga", 0.0015, 0.834, 0.0547], ["Ga", 0.0013, 0.3345, 0.056], ["N", 0.0, 0.5, 0.069], ["N", 0.1667, 0.8333, 0.069], ["N", 0.0, 0.0, 0.069], ["N", 0.1667, 0.3333, 0.069], ["N", 0.3333, 0.6667, 0.069], ["N", 0.3333, 0.1667, 0.069], ["N", 0.5, 0.5, 0.069], ["N", 0.6667, 0.8333, 0.069], ["N", 0.5, 0.0, 0.069], ["N", 0.6667, 0.3333, 0.069], ["N", 0.8333, 0.6667, 0.069], ["N", 0.8333, 0.1667, 0.069], ["Ga", 0.0, 0.5, 0.1108], ["Ga", 0.1667, 0.8333, 0.1108], ["Ga", 0.0, 0.0, 0.1108], ["Ga", 0.1667, 0.3333, 0.1108], ["Ga", 0.3333, 0.6667, 0.1108], ["Ga", 0.3333, 0.1667, 0.1108], ["Ga", 0.5, 0.5, 0.1108], ["Ga", 0.6667, 0.8333, 0.1108], ["Ga", 0.5, 0.0, 0.1108], ["Ga", 0.6667, 0.3333, 0.1108], ["Ga", 0.8333, 0.6667, 0.1108], ["Ga", 0.8333, 0.1667, 0.1108], ["N", 0.1667, 0.6667, 0.1244], ["N", 0.3333, 1.0, 0.1244], ["N", 0.1667, 0.1667, 0.1244], ["N", 0.3333, 0.5, 0.1244], ["N", 0.5, 0.8333, 0.1244], ["N", 0.5, 0.3333, 0.1244], ["N", 0.6667, 0.6667, 0.1244], ["N", 0.8333, 1.0, 0.1244], ["N", 0.6667, 0.1667, 0.1244], ["N", 0.8333, 0.5, 0.1244], ["N", 0.0, 0.8333, 0.1244], ["N", 1.0, 0.3333, 0.1244], ["Ga", 0.1667, 0.6667, 0.1662], ["Ga", 0.3333, 1.0, 0.1662], ["Ga", 0.1667, 0.1667, 0.1662], ["Ga", 0.3333, 0.5, 0.1662], ["Ga", 0.5, 0.8333, 0.1662], ["Ga", 0.5, 0.3333, 0.1662], ["Ga", 0.6667, 0.6667, 0.1662], ["Ga", 0.8333, 1.0, 0.1662], ["Ga", 0.6667, 0.1667, 0.1662], ["Ga", 0.8333, 0.5, 0.1662], ["Ga", 0.0, 0.8333, 0.1662], ["Ga", 1.0, 0.3333, 0.1662], ["N", 0.0, 0.5, 0.1798], ["N", 0.1667, 0.8333, 0.1798], ["N", 0.0, 0.0, 0.1798], ["N", 0.1667, 0.3333, 0.1798], ["N", 0.3333, 0.6667, 0.1798], ["N", 0.3333, 0.1667, 0.1798], ["N", 0.5, 0.5, 0.1798], ["N", 0.6667, 0.8333, 0.1798], ["N", 0.5, 0.0, 0.1798], ["N", 0.6667, 0.3333, 0.1798], ["N", 0.8333, 0.6667, 0.1798], ["N", 0.8333, 0.1667, 0.1798], ["Ga", 0.0, 0.5, 0.2216], ["Ga", 0.1667, 0.8333, 0.2216], ["Ga", 0.0, 0.0, 0.2216], ["Ga", 0.1667, 0.3333, 0.2216], ["Ga", 0.3333, 0.6667, 0.2216], ["Ga", 0.3333, 0.1667, 0.2216], ["Ga", 0.5, 0.5, 0.2216], ["Ga", 0.6667, 0.8333, 0.2216], ["Ga", 0.5, 0.0, 0.2216], ["Ga", 0.6667, 0.3333, 0.2216], ["Ga", 0.8333, 0.6667, 0.2216], ["Ga", 0.8333, 0.1667, 0.2216], ["N", 0.1667, 0.6667, 0.2352], ["N", 0.3333, 1.0, 0.2352], ["N", 0.1667, 0.1667, 0.2352], ["N", 0.3333, 0.5, 0.2352], ["N", 0.5, 0.8333, 0.2352], ["N", 0.5, 0.3333, 0.2352], ["N", 0.6667, 0.6667, 0.2352], ["N", 0.8333, 1.0, 0.2352], ["N", 0.6667, 0.1667, 0.2352], ["N", 0.8333, 0.5, 0.2352], ["N", 0.0, 0.8333, 0.2352], ["N", 1.0, 0.3333, 0.2352], ["H", 0.3333, 1.0, 0.257], ["H", 0.1667, 0.1667, 0.257], ["H", 0.3333, 0.5, 0.257], ["H", 0.5, 0.8333, 0.257], ["H", 0.6667, 0.6667, 0.257], ["H", 0.6667, 0.1667, 0.257], ["H", 0.8333, 0.5, 0.257], ["H", 0.0, 0.8333, 0.257], ["H", 1.0, 0.3333, 0.257], ["O", 0.4617, 0.4954, 0.9601], ["O", 0.5313, 0.3281, 0.845], ["Ta", 0.6113, 0.785, 0.895], ["Hf", 0.645, 0.4594, 0.6613], ["O", 0.7532, 0.401, 0.7451], ["O", 0.1163, 0.9435, 0.6918], ["Ta", 0.3146, 0.3621, 0.6647], ["O", 0.1791, 0.9943, 0.7486], ["Ta", 0.7059, 0.0238, 0.9394], ["Hf", 0.4798, 0.8494, 0.6571], ["Hf", 0.3899, 0.3399, 0.8719], ["O", 0.1568, 0.4846, 0.7769], ["Ta", 0.1287, 0.4043, 0.7422], ["O", 0.2185, 0.4484, 0.6789], ["O", 0.7963, 0.2106, 0.9211], ["O", 0.5005, 0.497, 0.6891], ["O", 0.9573, 0.4658, 0.9622], ["O", 0.1525, 0.3685, 0.9587], ["O", 0.9777, 0.9606, 0.9598], ["O", 0.3017, 0.3748, 0.9074], ["O", 0.0968, 0.5165, 0.7166], ["Ta", 0.9636, 0.3935, 0.8708], ["O", 0.9001, 0.9949, 0.8316], ["O", 0.7712, 0.0733, 0.7862], ["Hf", 0.9683, 0.7854, 0.6647], ["Hf", 0.7669, 0.2463, 0.7699], ["Ta", 0.0396, 0.1843, 0.8412], ["O", 0.3275, 0.6646, 0.9582], ["O", 0.9562, 0.7893, 0.9096], ["O", 0.1294, 0.7427, 0.7897], ["O", 0.8887, 0.8394, 0.7925], ["O", 0.9405, 0.2036, 0.8719], ["O", 0.5017, 0.3196, 0.9037], ["Ta", 0.4701, 0.6786, 0.8338], ["Ta", 0.0191, 0.7001, 0.8836], ["Ta", 0.5147, 0.6354, 0.7192], ["O", 0.31, 0.6558, 0.8169], ["O", 0.1661, 0.883, 0.6398], ["O", 0.8873, 0.415, 0.7986], ["Ta", 0.0933, 0.0826, 0.7193], ["O", 0.1804, 0.2609, 0.735], ["Hf", 0.3, 0.0388, 0.668], ["O", 0.8744, 0.1606, 0.9654], ["O", 0.3349, 0.1898, 0.9605], ["O", 0.4253, 0.5145, 0.8536], ["O", 0.2243, 0.844, 0.9612], ["O", 0.8167, 0.1498, 0.638], ["O", 0.9851, 0.1088, 0.6917], ["O", 0.6324, 0.2965, 0.9608], ["O", 0.7886, 0.943, 0.9121], ["O", 0.3331, 0.7029, 0.6359], ["O", 0.6265, 0.7309, 0.8108], ["Ta", 0.8092, 0.7573, 0.8292], ["O", 0.0636, 0.186, 0.7984], ["O", 0.5815, 0.2621, 0.6801], ["O", 0.3529, 0.5354, 0.7367], ["O", 0.3548, 0.1808, 0.6378], ["O", 0.701, 0.3407, 0.6346], ["O", 0.966, 0.7727, 0.851], ["O", 0.7021, 0.8665, 0.9619], ["Ta", 0.9064, 0.0217, 0.786], ["O", 0.786, 0.5566, 0.6923], ["O", 0.1937, 0.3042, 0.6343], ["O", 0.402, 0.9455, 0.6873], ["O", 0.6577, 0.6135, 0.7397], ["O", 0.7851, 0.3216, 0.8536], ["Ta", 0.1623, 0.8226, 0.7541], ["O", 0.9055, 0.5152, 0.8942], ["O", 0.5238, 0.0386, 0.6376], ["O", 0.4175, 0.6529, 0.9089], ["Ta", 0.9689, 0.3349, 0.9411], ["O", 0.7533, 0.5665, 0.8203], ["O", 0.3326, 0.8417, 0.7408], ["O", 0.8181, 0.6694, 0.9628], ["O", 0.0411, 0.4743, 0.6351], ["O", 0.9865, 0.7042, 0.737], ["Ta", 0.5135, 0.9296, 0.7222], ["O", 0.0694, 0.4194, 0.9072], ["O", 0.8235, 0.8192, 0.6841], ["O", 0.0583, 0.5835, 0.8522], ["O", 0.0466, 0.6545, 0.6751], ["O", 0.7092, 0.7526, 0.8634], ["O", 0.9561, 0.9504, 0.638], ["O", 0.5855, 0.8226, 0.7383], ["O", 0.8694, 0.3391, 0.6803], ["Ta", 0.3352, 0.5035, 0.9359], ["O", 0.4112, 0.0403, 0.9214], ["O", 0.4875, 0.4656, 0.6377], ["O", 0.6691, 0.0276, 0.6847], ["O", 0.474, 0.7459, 0.6922], ["O", 0.6628, 0.6793, 0.9181], ["Hf", 0.0972, 0.5577, 0.8097], ["O", 0.5545, 0.0028, 0.963], ["Ta", 0.6982, 0.1986, 0.6635], ["Ta", 0.8431, 0.8085, 0.9378], ["Hf", 0.339, 0.8362, 0.9311], ["O", 0.9463, 0.0098, 0.7462], ["O", 0.9393, 0.2795, 0.7474], ["Ta", 0.6936, 0.3717, 0.8256], ["O", 0.6181, 0.2423, 0.7966], ["O", 0.2016, 0.1983, 0.8558], ["O", 0.5523, 0.9121, 0.9139], ["O", 0.5122, 0.8119, 0.8613], ["O", 0.6109, 0.0945, 0.7406], ["O", 0.2737, 0.2024, 0.6878], ["O", 0.1967, 0.7645, 0.8996], ["Hf", 0.8307, 0.9812, 0.6653], ["Ta", 0.0566, 0.4927, 0.6747], ["O", 0.0708, 0.3794, 0.8363], ["Ta", 0.7961, 0.5694, 0.7315], ["Ta", 0.478, 0.2163, 0.9362], ["O", 0.6496, 0.8528, 0.6386], ["O", 0.8098, 0.6316, 0.6382]]}, "definitions": "The barrier for holes is the channel's valence edge less the insulator's, and that for electrons is the insulator's conduction edge less the channel's. By our own rule, the glass's valence edge passes over one filled level for every 20 anions, which in oxides usually puts it 0.2 to 0.7 eV under the highest, and with nitrogen can put it further. Its conduction edge passes over up to as many empty levels that are spread over fewer than ten atoms.", "run_times": ["r²SCAN and HSE06 on the channel's crystal (4 atoms): 11 s on 16 vCPUs (Intel Xeon).", "melt, quench and vibrations of the glass with PET-MAD, 6 runs (97 atoms): 1,628 to 2,008 s each on 4 vCPUs (AMD EPYC).", "r²SCAN relaxation of the glass in the DFT code, 6 runs (97 atoms): 129 to 604 s each on 16 vCPUs (AMD EPYC, Intel Xeon).", "levels of the glass in the DFT code, once with HSE06 and twice with dielectric-dependent PBE0, 6 runs (97 atoms): 219 to 440 s each on 16 vCPUs (AMD EPYC, Intel Xeon).", "melt and quench of the insulator on the channel with PET-MAD, 10 runs (281 atoms): 1,398 to 4,377 s each on 16 vCPUs (AMD EPYC).", "r²SCAN relaxation of the stack in the DFT code, 10 runs (371 atoms): 423 to 1,033 s each on 16 vCPUs (AMD EPYC, Intel Xeon)."]}